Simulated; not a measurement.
{"formula": "Ce2PuTaN5", "space_group": "Cmc2_1", "property": "magnetic ground state among collinear orders", "method": {"name": "r²SCAN", "program": "dft", "known_error": "On compounds of Ce, Yb and the actinides in our tests, it told rightly whether a magnet has a net moment or is an antiferromagnet in 29 of 41, and gave moments to 30 of 43 that have no magnetic order."}, "notes": ["The moments are spins alone, and a site's is that within a sphere whose radius is about 0.4 of its atom's shortest bond.", "A label such as Ce1 counts that element's sites, in the structure's order.", "The values with spin–orbit coupling rest on a further run, with no atom moved and the spins started along c. All the others leave it out. A small change in Ce's spin doesn't show that the coupling matters little.", "The polarisation is averaged over about 0.1 eV.", "r²SCAN leaves the 4f electron of trivalent Ce at the Fermi level, which can make an insulator a metal. A partly filled 4f shell has several states in r²SCAN, and a calculation can end in one that is up to 0.1 eV per atom above the lowest.", "A partly filled 5f shell has several states in r²SCAN, and a calculation can end in one that is up to 0.1 eV per atom above the lowest, with another gap and another ranking of the magnetic orders. In our tests, r²SCAN's volumes for metals with moments on plutonium ran from 6% too small to 10% too large.", "The moments on plutonium are the spins alone, without the orbital moment, which opposes the spin and is usually as large or larger. The real moments on plutonium, and their order, may be quite different, and in many such metals they vanish.", "r²SCAN can give a metal moments that are too large, or that the real one lacks, and can choose the wrong order.", "The moment on Ce is the spin alone, without the orbital moment, which opposes the spin and is usually larger."], "caution": "Some of these results are doubtful; see the notes after them.", "structure": {"cell": {"a": 3.533, "b": 14.049, "c": 10.572}, "sites": [["Ce", "4a", 0, 0.1071, 0], ["Ce", "4a", 0, 0.1432, 0.4046], ["Pu", "4a", 0, 0.2137, 0.6841], ["Ta", "4a", 0, 0.4811, 0.2296], ["N", "4a", 0, 0.0481, 0.6475], ["N", "4a", 0, 0.2759, 0.0312], ["N", "4a", 0, 0.3258, 0.3109], ["N", "4a", 0, 0.3815, 0.6821], ["N", "4a", 0, 0.4877, 0.908]], "relaxed_in": "r²SCAN", "starting_structure": "a calculated one from the Alexandria database"}, "values": {"magnetic_order": "ferromagnetic", "kind_of_order_is_decided_in_this_method": false, "net_moment_μB_per_formula_unit": 6.0, "magnetisation_T": 0.53, "site_moments_μB": {"Ce1": 0.77, "Ce2": 0.81, "Pu": 3.75, "N2": -0.16, "N3": -0.15, "N4": -0.05}, "spin_polarisation_at_fermi_level_percent": 98, "with_spin_orbit": {"sizes_of_spin_moments_μB": {"Ce": 0.77, "Pu": 3.55, "N": {"from": 0.02, "to": 0.15}}, "net_spin_moment_μB_per_formula_unit": 5.8}, "without_it_on_the_same_k_points": {"sizes_of_spin_moments_μB": {"Ce": 0.79, "Pu": 3.75, "N": {"from": 0.02, "to": 0.16}}, "net_spin_moment_μB_per_formula_unit": 6.0}, "list_of_orders": [{"order": "spins opposed in none of the Pu–Pu pairs at 3.53 Å, none at 5.69 Å, all at 7.22 Å and all of the Ce1–Ce2 pairs at 3.66 Å", "energy_meV_per_magnetic_atom": -3.0}, {"order": "parallel spins", "energy_meV_per_magnetic_atom": 0}, {"order": "spins opposed in none of the Pu–Pu pairs at 3.53 Å, none at 5.69 Å, none at 7.22 Å and half of the Ce1–Ce2 pairs at 3.66 Å", "energy_meV_per_magnetic_atom": 6.2}, {"order": "Ce opposed to Pu", "energy_meV_per_magnetic_atom": 37}, {"order": "spins opposed in all of the Pu–Pu pairs at 3.53 Å, half at 5.69 Å, half at 7.22 Å and none of the Ce1–Ce2 pairs at 3.66 Å", "energy_meV_per_magnetic_atom": 38}]}, "ground_state": {"method": "r²SCAN", "program": "dft", "energy_above_hull_meV_per_atom": 70}, "notes_on_the_results": {"notes": ["By their coarse meshes of k-points, the list's energies can be several meV off.", "The magnetic order is undecided, since the lowest states are too close to rank with confidence. One of them has opposed spins and no net moment, and the values are for another.", "No state is clearly lower than this one, of those found from 36 collinear starts. The list's distances and energies, per Ce or Pu atom, are from rougher runs with fewer k-points, on the structure to which parallel spins first relaxed. With the two compared states relaxed and with the full k-points, the best other state lies 0.3 meV per Ce or Pu atom lower. That is so slight that parallel spins are shown by convention. The list leaves out further states, from +11.6 up.", "The minority spin has a gap of 1.70 eV, with the Fermi level within 0.05 eV of its upper edge. DFT can miss strong correlation in the 5f bands of plutonium, so the real states at the Fermi level may be quite different."]}}